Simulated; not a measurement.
{"material": "amorphous SiO₂/largely crystalline HfO₂ with an oxide layer of 75% Tl and 25% Al", "family": "dipole layers between amorphous silica and largely crystalline hafnia", "design": {"dopant": "Al", "codopant": "Tl", "share": 75}, "added_cations_1e14_per_cm2": {"Al": 1.81, "Tl": 5.44}, "method": "Learned potentials made this structure. NEP89 quenched the two films, and PET-MAD relaxed them, and then, with every mass set to 25 u, melted the middle of the stack at 5000 K, held it at 3200 K for 4.5 ps, cooled it to 1400 K in 9 ps and then to 100 K, and relaxed it. r²SCAN at 500 eV (PAW, Γ point, dipole correction) then relaxed it for up to 12 steps, towards 0.12 eV/Å. Atoms tagged 0 stayed where the potentials put them, and those tagged 2 moved as one body. The undoped stacks' and crystalline oxides' values were calculated beforehand in the DFT code, with the same PAW files. A threshold shift is the vacuum step of a blank, which is the same stack with a layer of HfO₂, less this stack's.", "check_against_measurements": "This method missed its check: for six elements, differences between mean shifts were 0.32 V off, where 0.25 was allowed and predicting no change gives 0.44. That supports a large change's direction, and not its size. The other quantities are unchecked. Measured with Al alone, in other stacks: +40 mV for each 10¹⁴/cm² (Suarez-Segovia et al., IEEE Electron Device Letters), and +0.12 V for 0.56 nm of its oxide (Zheng et al., IEEE Transactions on Electron Devices, 2022). No measured shift was compared for Tl.", "limits": "There is no silicon channel, gate metal or fixed charge, and the layer was put at the interface by hand. The potentials have no explicit long-range electrostatics. PET-MAD's energies favour large dipoles more than r²SCAN's do, so it probably exaggerates differences between layers. The slab's free faces can set its gap. The melt's height is fixed by an assumed volume for each oxide, which the added thickness mostly repeats.", "note": "This is one small glass. Its step scatters from glass to glass by 0.6 to 1.2 V, depending on the layer, so only the mean of many is a prediction. A state's shares are as the DFT code divides it among the atoms, and another division would give other shares.", "zero_of_the_shifts": "The blank only adds HfO₂ to HfO₂, which should shift nothing, yet its vacuum step lies 0.26 ± 0.05 V from that of the stack with no layer, for an unknown cause. So the zero of these shifts is unsure by about that much, and those from the blank were mostly more negative than the measured ones.", "threshold_shift_of_all_cells_V": {"mean": -1.077, "standard_error": 0.091, "cells": 123, "mean_from_the_stack_with_no_layer": -0.815}, "r2SCAN": {"vacuum_step_hafnia_less_silica_eV": -0.652, "slab_gap_eV": 3.136, "highest_filled_state_shares": {"Si": 0.01, "O": 0.52, "Hf": 0.03, "Tl": 0.44, "Al": 0.0}, "lowest_empty_state_shares": {"Si": 0.01, "O": 0.31, "Hf": 0.03, "Tl": 0.64, "Al": 0.0}, "threshold_shift_V": -1.2, "largest_force_left_eV_per_angstrom": 0.559, "dopants": {"Al": {"effective_coordination_number": 4.32, "oxygen_bond_angstrom": 1.802, "share_of_its_oxygens_on_Si": 0.5, "share_of_its_oxygens_on_Hf": 0.62}, "Tl": {"effective_coordination_number": 3.0, "oxygen_bond_angstrom": 2.535, "share_of_its_oxygens_on_Si": 0.44, "share_of_its_oxygens_on_Hf": 0.56}}, "Si_O_Si_bridges": 44, "oxygens_on_one_Si": 8, "O_O_bonds": 0}, "structure_from_the_learned_potentials": {"cell_angstrom": [10.5, 10.5, 29.0], "elements": "Si Si Si O O O O O Si O O O O O O O O O Si O Si O O O Si O O O O O Si O Si O O Si Si O Si Si Si O O O Si O O O Si O O Si O Si Si O O O O O O O O Si O O O Si Si O Si Si Hf O O Hf Hf O Hf O O O O O O Hf O Hf O Hf Hf O O Hf Hf O O O O Hf O O Hf O O O O Hf Hf Hf O Hf O O O O O Hf O O O O O Hf O Hf Hf O Hf O O O Hf O Hf O O O O O Hf O O O O O O O Tl Tl Tl Tl Tl Al O Tl Al O", "tags": "10100011001001011011010010101011010110001111011001101101000110010101100012212221222112122222121212221112112111221111212111212122111122222121112111111111111111", "positions_angstrom": [[4.828, 9.65, 10.614], [5.356, 6.507, 5.902], [5.533, 1.624, 9.219], [4.18, 5.397, 5.741], [1.628, 4.806, 5.669], [1.114, 8.47, 7.836], [5.173, 2.556, 10.482], [5.467, 4.238, 12.355], [8.049, 5.33, 6.114], [6.78, 2.412, 8.567], [1.489, 3.097, 9.88], [6.089, 2.103, 6.05], [2.906, 4.525, 7.965], [3.783, 1.056, 13.879], [0.042, 10.028, 6.037], [9.469, 2.378, 9.853], [5.993, 6.776, 12.108], [6.75, 5.894, 5.309], [3.1, 5.567, 9.243], [5.124, 9.766, 12.215], [1.043, 8.726, 6.244], [5.289, 8.234, 9.89], [2.514, 9.02, 5.685], [9.442, 9.755, 8.37], [0.478, 1.898, 9.491], [4.476, 9.098, 7.588], [3.258, 9.914, 10.358], [7.927, 3.803, 6.622], [1.727, 9.903, 12.598], [8.487, 1.21, 6.819], [1.358, 4.181, 11.095], [0.96, 0.757, 10.488], [0.017, 8.71, 8.994], [4.104, 4.1, 14.608], [3.513, 2.834, 6.028], [2.818, 0.808, 15.235], [9.003, 3.724, 10.622], [0.571, 7.324, 5.583], [4.574, 1.642, 6.401], [4.758, 7.742, 8.422], [6.122, 2.917, 11.763], [7.672, 3.325, 11.427], [5.843, 0.182, 9.875], [6.115, 1.663, 12.786], [0.358, 5.767, 6.022], [1.284, 0.471, 15.045], [0.816, 8.811, 10.368], [5.62, 6.753, 7.485], [9.351, 6.058, 8.548], [1.837, 5.52, 10.287], [8.797, 4.949, 9.585], [4.083, 9.208, 6.007], [4.399, 5.4, 10.246], [2.948, 4.726, 13.673], [9.804, 0.37, 7.241], [9.583, 7.417, 9.343], [4.896, 7.964, 5.283], [0.142, 5.61, 7.643], [4.504, 1.344, 8.006], [10.277, 4.206, 11.552], [3.625, 5.964, 12.817], [0.369, 1.413, 7.946], [4.37, 0.25, 5.583], [4.906, 5.66, 11.801], [9.456, 5.36, 5.287], [2.23, 3.848, 12.434], [3.315, 7.041, 8.588], [1.76, 9.955, 11.041], [5.227, 0.432, 13.413], [8.207, 6.273, 7.434], [3.06, 4.377, 6.342], [7.349, 2.369, 7.031], [6.492, 7.699, 18.537], [9.891, 5.184, 23.661], [6.394, 7.991, 23.716], [8.066, 10.343, 19.579], [1.144, 9.142, 23.285], [9.893, 10.434, 23.662], [8.141, 3.892, 23.29], [7.975, 3.632, 17.905], [1.143, 7.672, 21.895], [1.141, 5.148, 21.703], [2.891, 5.184, 23.657], [9.9, 3.754, 19.566], [5.847, 1.933, 16.185], [2.893, 1.308, 22.187], [9.822, 6.388, 16.232], [8.145, 9.141, 23.29], [6.389, 2.742, 23.717], [6.392, 1.305, 22.192], [1.142, 3.892, 23.285], [8.14, 2.421, 21.903], [6.411, 6.312, 20.119], [2.893, 6.558, 22.187], [8.06, 4.89, 19.572], [4.651, 10.398, 21.704], [6.32, 9.038, 20.034], [2.893, 7.994, 23.712], [4.648, 5.148, 21.705], [4.643, 3.892, 23.287], [6.252, 3.827, 19.72], [2.99, 3.772, 19.742], [1.265, 10.253, 19.549], [8.143, 7.671, 21.901], [4.912, 6.537, 18.051], [2.885, 6.24, 20.083], [8.142, 5.145, 21.707], [0.687, 4.949, 16.293], [9.825, 7.287, 18.12], [2.867, 2.328, 18.348], [4.645, 7.672, 21.899], [9.89, 1.306, 22.19], [3.039, 9.169, 19.262], [9.862, 6.325, 19.964], [5.718, 9.392, 17.571], [7.93, 6.26, 18.078], [8.142, 10.396, 21.707], [6.382, 2.385, 18.278], [6.392, 5.182, 23.664], [9.868, 0.734, 20.044], [1.347, 3.716, 17.851], [1.753, 5.21, 14.645], [1.141, 10.397, 21.703], [9.849, 2.466, 18.007], [9.896, 7.994, 23.713], [4.672, 10.195, 19.583], [4.646, 9.142, 23.288], [1.14, 2.421, 21.896], [1.282, 4.977, 19.6], [2.988, 2.201, 16.14], [6.445, 1.124, 19.989], [0.459, 8.86, 18.46], [6.394, 6.556, 22.191], [4.643, 2.423, 21.897], [9.892, 6.557, 22.189], [6.393, 10.432, 23.666], [2.894, 10.435, 23.655], [8.161, 1.166, 18.029], [2.89, 2.744, 23.711], [4.599, 3.727, 17.658], [4.601, 5.15, 19.489], [2.91, 1.089, 20.069], [9.893, 2.744, 23.714], [8.353, 8.731, 18.428], [3.635, 10.198, 16.065], [5.931, 10.184, 14.659], [1.097, 6.147, 17.967], [1.107, 1.219, 18.155], [2.958, 7.875, 17.179], [7.762, 8.157, 11.501], [5.373, 7.509, 14.492], [0.007, 1.458, 13.39], [0.985, 8.566, 14.371], [4.513, 3.113, 15.963], [9.95, 3.383, 16.19], [7.772, 4.897, 15.744], [5.34, 0.119, 16.336], [4.605, 1.153, 18.183]]}, "structure_after_r2SCAN": {"cell_angstrom": [10.5, 10.5, 29.0], "elements": "Si Si Si O O O O O Si O O O O O O O O O Si O Si O O O Si O O O O O Si O Si O O Si Si O Si Si Si O O O Si O O O Si O O Si O Si Si O O O O O O O O Si O O O Si Si O Si Si Hf O O Hf Hf O Hf O O O O O O Hf O Hf O Hf Hf O O Hf Hf O O O O Hf O O Hf O O O O Hf Hf Hf O Hf O O O O O Hf O O O O O Hf O Hf Hf O Hf O O O Hf O Hf O O O O O Hf O O O O O O O Tl Tl Tl Tl Tl Al O Tl Al O", "tags": "10100011001001011011010010101011010110001111011001101101000110010101100012212221222112122222121212221112112111221111212111212122111122222121112111111111111111", "positions_angstrom": [[4.832, 9.673, 10.528], [5.356, 6.507, 5.902], [5.535, 1.623, 9.207], [4.18, 5.397, 5.741], [1.628, 4.806, 5.669], [1.114, 8.47, 7.836], [5.11, 2.548, 10.45], [5.375, 4.255, 12.338], [8.049, 5.33, 6.114], [6.78, 2.412, 8.567], [1.43, 3.098, 9.838], [6.089, 2.103, 6.05], [2.906, 4.525, 7.965], [3.648, 1.268, 13.557], [0.042, 10.028, 6.037], [9.449, 2.294, 9.9], [5.932, 6.781, 12.081], [6.75, 5.894, 5.309], [3.069, 5.57, 9.23], [5.089, 9.832, 12.122], [1.043, 8.726, 6.244], [5.304, 8.234, 9.873], [2.514, 9.02, 5.685], [9.442, 9.755, 8.37], [0.475, 1.84, 9.526], [4.476, 9.098, 7.588], [3.288, 9.974, 10.183], [7.927, 3.803, 6.622], [2.102, 9.557, 12.501], [8.487, 1.21, 6.819], [1.289, 4.189, 11.033], [1.022, 0.755, 10.566], [0.017, 8.71, 8.994], [3.899, 4.358, 14.528], [3.513, 2.834, 6.028], [2.481, 1.003, 14.739], [8.965, 3.684, 10.577], [0.571, 7.324, 5.583], [4.574, 1.642, 6.401], [4.758, 7.742, 8.422], [6.052, 2.956, 11.721], [7.593, 3.375, 11.351], [5.896, 0.179, 9.819], [6.1, 1.699, 12.738], [0.358, 5.767, 6.022], [0.958, 0.867, 14.32], [0.815, 8.842, 10.357], [5.62, 6.753, 7.485], [9.351, 6.058, 8.548], [1.766, 5.527, 10.222], [8.805, 4.898, 9.525], [4.083, 9.208, 6.007], [4.369, 5.377, 10.209], [2.755, 4.884, 13.54], [9.804, 0.37, 7.241], [9.586, 7.412, 9.348], [4.896, 7.964, 5.283], [0.142, 5.61, 7.643], [4.504, 1.344, 8.006], [10.215, 4.185, 11.528], [3.488, 6.064, 12.655], [0.369, 1.413, 7.946], [4.37, 0.25, 5.583], [4.836, 5.682, 11.763], [9.456, 5.36, 5.287], [2.174, 3.89, 12.353], [3.315, 7.041, 8.588], [1.86, 9.915, 11.013], [5.086, 0.526, 13.283], [8.207, 6.273, 7.434], [3.06, 4.377, 6.342], [7.349, 2.369, 7.031], [6.046, 7.663, 18.206], [9.466, 5.143, 23.319], [5.969, 7.95, 23.374], [7.643, 10.304, 19.234], [0.719, 9.101, 22.943], [9.468, 10.392, 23.32], [7.716, 3.85, 22.948], [7.602, 3.613, 17.596], [0.718, 7.631, 21.552], [0.716, 5.106, 21.361], [2.466, 5.143, 23.314], [9.494, 3.737, 19.269], [5.476, 2.008, 15.939], [2.468, 1.267, 21.844], [9.402, 6.346, 15.86], [7.72, 9.1, 22.947], [5.964, 2.7, 23.375], [5.967, 1.264, 21.85], [0.717, 3.851, 22.942], [7.715, 2.379, 21.561], [5.997, 6.289, 19.775], [2.468, 6.517, 21.844], [7.652, 4.889, 19.24], [4.226, 10.356, 21.362], [5.905, 9.002, 19.706], [2.468, 7.953, 23.37], [4.223, 5.107, 21.363], [4.218, 3.85, 22.945], [5.868, 3.809, 19.415], [2.54, 3.736, 19.431], [0.84, 10.234, 19.209], [7.718, 7.63, 21.558], [4.468, 6.5, 17.732], [2.46, 6.214, 19.738], [7.717, 5.103, 21.364], [0.29, 4.949, 15.958], [9.38, 7.277, 17.745], [2.44, 2.319, 18.011], [4.22, 7.631, 21.556], [9.465, 1.264, 21.847], [2.586, 9.14, 18.933], [9.422, 6.321, 19.602], [5.139, 9.332, 17.295], [7.499, 6.239, 17.717], [7.717, 10.354, 21.365], [6.006, 2.381, 17.982], [5.967, 5.141, 23.321], [9.444, 0.738, 19.689], [0.907, 3.7, 17.538], [1.484, 5.354, 14.424], [0.716, 10.356, 21.36], [9.445, 2.444, 17.728], [9.471, 7.952, 23.37], [4.237, 10.14, 19.242], [4.221, 9.101, 22.945], [0.715, 2.38, 21.553], [0.864, 4.972, 19.266], [2.633, 2.317, 15.778], [6.012, 1.076, 19.636], [-0.014, 8.861, 18.132], [5.969, 6.514, 21.848], [4.218, 2.381, 21.555], [9.467, 6.515, 21.846], [5.968, 10.391, 23.323], [2.469, 10.393, 23.313], [7.756, 1.141, 17.703], [2.466, 2.703, 23.368], [4.183, 3.707, 17.45], [4.176, 5.11, 19.166], [2.499, 1.066, 19.709], [9.468, 2.702, 23.372], [7.887, 8.721, 18.032], [3.127, 10.304, 15.609], [5.623, 10.259, 14.589], [0.662, 6.138, 17.615], [0.697, 1.186, 17.786], [2.52, 7.88, 16.812], [7.72, 8.151, 11.595], [4.928, 7.696, 14.348], [-1.073, 1.86, 13.73], [0.504, 8.925, 14.038], [4.178, 3.195, 15.736], [9.579, 3.325, 15.838], [7.329, 4.925, 15.391], [4.794, 0.179, 16.158], [4.176, 1.092, 17.793]]}, "run_times": ["melt and quench of 2 cells with the learned potential PET-MAD, 64 runs (158 atoms): 2,006 to 5,754 s each on 4 vCPUs (AMD EPYC, Intel Xeon).", "r²SCAN relaxation, 123 runs (158 atoms): 98 to 1,261 s each on 16 vCPUs (AMD EPYC, Intel Xeon).", "HSE06 single point, 4 runs (158 atoms): 378 to 661 s each on 16 vCPUs (AMD EPYC, Intel Xeon)."]}